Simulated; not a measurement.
{"formula": "RbK2ScI6", "space_group": "R3", "property": "orbital make-up of the electronic states", "method": {"name": "r²SCAN+rVV10, with Löwdin's projections of the states", "program": "our DFT code", "known_error": "In our tests on 61 crystals, our DFT code and VASP agreed within 0.05 eV on a centre and 1 point on a share nine times in ten, but another choice of orbitals often changes a share by 10 to 60% of itself, and typically moves a centre by 0.1 eV, or by 0.3 for an early metal's d and 0.7 for a metal's p."}, "notes": ["Our DFT code projects the states on free atoms' orbitals, made orthogonal by Löwdin's method, and our own script averages over energy, so counts and shares are approximate.", "A shell's centre is the mean energy of the middle 80% of its filled states, over all its element's atoms, and its marks are the means around their 10% and 90% points. Its count includes its share of the bonds, so a formally empty shell has one too.", "Energies are from the valence-band top, and states are counted down to −17 eV. A shell may have gaps between its marks, so its centre is a mean and needn't be a level. Weight in a distant band can pull a mark far out, and the centre too.", "The shares of the highest filled and the lowest empty state are means over any states that are degenerate with them. Those within 0.3 eV can differ, since a flatter band nearby can outweigh that state.", "The rest of the states lies in shells that aren't named, such as most elements' outer s, or in no orbital, as between the atoms. Most metals' empty p shells aren't projected on, so their neighbours' counts and shares take in part of that weight.", "The d shell of Sc is wide enough to take in part of the neighbours' states, so its weight in the filled states can be too high.", "These states are calculated without spin–orbit coupling, which would split I 5p and Rb 4p.", "The remaining notes are on the crystal's structure and ground state.", "The gap of a halide in r²SCAN+rVV10 is typically 25 to 35% too narrow, by our tests.", "With spin–orbit coupling a gap in r²SCAN+rVV10 is usually too narrow, so it needn't be nearer the real one than the gap without."], "values": {"filled_shells": {"Rb 4p": {"electrons_per_atom": 6.0, "centre_eV": -9.71, "lower_mark_eV": -9.9, "upper_mark_eV": -9.7}, "K 3p": {"electrons_per_atom": 6.0, "centre_eV": -12.6, "lower_mark_eV": -12.7, "upper_mark_eV": -12.5}, "Sc 3d": {"electrons_per_atom": 1.6, "centre_eV": null, "lower_mark_eV": null, "upper_mark_eV": -1.2}, "I 5p": {"electrons_per_atom": 5.6, "centre_eV": -0.97, "lower_mark_eV": -2.0, "upper_mark_eV": -0.1}}, "shares_within_0.3_eV_of_the_valence_band_top_percent": {"I 5p": 99, "the rest": 1}, "shares_within_0.3_eV_of_the_conduction_band_bottom_percent": {"Sc 3d": 88, "I 5p": 8, "the rest": 4}, "shares_of_the_highest_filled_state_percent": {"I 5p": 99, "the rest": 1}, "shares_of_the_lowest_empty_state_percent": {"Sc 3d": 88, "I 5p": 7, "the rest": 5}}, "structure": {"cell": {"a": 8.542, "c": 21.553}, "sites": [["Rb", "3a", 0, 0, 0], ["K", "3a", 0, 0, 0.1999], ["K", "3a", 0, 0, 0.7158], ["Sc", "3a", 0, 0, 0.5093], ["I", "9b", 0.0119, 0.7337, 0.5896], ["I", "9b", 0.0718, 0.3701, 0.1001]], "relaxed_in": "r²SCAN+rVV10", "starting_structure": "a calculated one from the Alexandria database"}, "ground_state": {"method": "r²SCAN+rVV10", "program": "our DFT code", "energy_above_hull_meV_per_atom": 49, "magnetic_order": "none"}, "notes_on_the_results": {"notes": ["Part of Sc 3d lies far down, among the s bands, which pull its lower mark down to −6.0 eV, and can pull its centre too, which comes out at −1.48 eV, so neither is given as a value.", "The highest energy at which Rb 4p holds most of the states is −9.65 eV, and the next band begins 6.90 eV above that. The highest energy at which K 3p holds most of the states is −12.55 eV, and the next band begins 1.00 eV above that."]}, "run_times": {"this_property": ["Our DFT code, r²SCAN+rVV10 single point with density of states (10 atoms, 4×4×4 k-mesh, 8×8×8 k-mesh for the density of states): 58 s on 16 vCPUs (Intel Xeon)."]}}